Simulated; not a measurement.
{"formula": "Mn3Fe", "space_group": "Immm", "property": "relaxed structure and formation energy", "method": {"name": "r²SCAN", "program": "dft", "known_error": "On magnetic metals in our tests, it missed measured formation enthalpies by 0.08 eV per atom and volumes by 2% on average. Its competing phases and elements may have used any of our builds. Put on one zero, their energies agreed within 0.13 meV per atom in nine of ten, but about one magnetic run in fifty ended in another state."}, "notes": ["A learned potential took the relaxation's first steps, and DFT finished it. No distortion of lower symmetry was looked for, except any that an order of spins or orbitals brings, so the crystal may be unstable against one.", "The hull is built from a list of measured and predicted phases of these elements, in the same method. Most of those were relaxed by a learned potential and then loosely by DFT, which in a few left the potential's cell as it was.", "In our tests the cohesive energies of 22 transition metals missed by 0.4 eV per atom on average, and a compound carries its elements' errors in proportion.", "The states at the Fermi level are averaged over about 0.1 eV.", "A label such as Mn1 counts that element's sites, in the structure's order.", "The formation energy is relative to antiferromagnetic δ-Mn (lower in r²SCAN than its usual form) and ferromagnetic bcc Fe.", "r²SCAN puts the magnetic metals Cr, Fe and Co too low in energy beside many of their compounds, so one that has been made can seem unstable, most of all where that element is among its competing phases. In our tests, the formation energies of CoSb, Co₂P, Zr₂Co, HfCo₂, FeGe, FeSi and Cr₃Si lay about 0.1 to 0.2 eV per atom above measured ones, but those of Pt's alloys with Cr or Fe (CrPt₃, FePt, FePt₃ and Fe₃Pt) lay about as far below.", "r²SCAN can give a metal moments that are too large, or that the real one lacks, and can choose the wrong order.", "r²SCAN's large moments on Mn made several metals' volumes over 5% too large in our tests."], "caution": "Some of these results are doubtful; see the notes after them.", "structure": {"cell": {"a": 3.236, "b": 3.94, "c": 7.895}, "sites": [["Mn", "2a", 0, 0, 0], ["Mn", "4j", 0.5, 0, 0.2517], ["Fe", "2c", 0.5, 0.5, 0]], "relaxed_in": "r²SCAN", "before_relaxation": {"source": "a calculated one from the Alexandria database", "space_group": "Imm2", "cell": {"a": 2.47, "b": 7.942, "c": 4.307}, "sites": [["Mn", "2a", 0, 0, 0], ["Mn", "4d", 0, 0.2478, 0.3268], ["Fe", "2b", 0, 0.5, 0.9975]]}}, "values": {"formation_energy_eV_per_atom": 0.047, "energy_above_hull_meV_per_atom": 47, "cohesive_energy_eV_per_atom": 3.54, "band_gap_eV": 0.0, "states_at_fermi_level_per_eV_per_atom": 0.76, "unenhanced_sommerfeld_coefficient_mJ_per_K2_per_mol_of_atoms": 1.78, "density_g_per_cm3": 7.28, "volume_Å3_per_atom": 12.58, "magnetic_order": "antiferromagnetic", "kind_of_order_is_decided_in_this_method": true, "net_moment_μB_per_formula_unit": 0.0, "dimensions_of_bonding": 3, "is_polar": false, "nearest_neighbours_Å": {"Mn–Fe": 2.54}, "neighbours": {"Mn1": "4 Fe at 2.55 Å and 8 Mn (4 at 2.56 and 4 at 2.78 Å) [cuboctahedron]", "Mn2": "4 Fe (2 at 2.54 and 2 at 2.80 Å) and 8 Mn (4 at 2.55, 2 at 2.56 and 2 at 2.78 Å) [cuboctahedron]", "Fe": "12 Mn (4 at 2.54, 4 at 2.55 and 4 at 2.80 Å) [cuboctahedron]"}, "shortest_distances_of_other_pairs_Å": {"Fe–Fe": 3.24}, "lowest_mixture_of_other_formulas": [{"formula": "Mn", "share_of_atoms": 0.75}, {"formula": "Fe", "share_of_atoms": 0.25}], "energy_above_that_mixture_meV_per_atom": 47}, "notes_on_the_results": {"notes": ["The crystal's relaxation moved far from the starting structure.", "The crystal's relaxation began in space group Imm2 with 4 atoms in the primitive cell, and ended within 0.03 Å of the higher symmetry of space group Immm.", "Another structure of this formula, one built by analogy with a form of FeNi₃, in space group P4/mmm, lies 2 meV per atom above the crystal, which counts as a tie, and its volume is about 4% larger."]}, "run_times": {"relaxation_and_ground_state": ["The learned potential PET-OMat, first guess at the structure, which DFT may not use (4 atoms): 9 s on 4 vCPUs (AMD EPYC).", "r²SCAN single point, 2 runs (4 atoms, spin-polarised): 1.8 min (243 k-points) and 3.7 min (1,080 k-points, light settings) on 4 vCPUs (AMD EPYC).", "r²SCAN relaxation, 10 runs (spin-polarised): from 11 s (4 atoms, 720 k-points, 5 steps) to 45 s (4 atoms, 960 k-points, 26 steps) on 16 vCPUs (AMD EPYC), summing to 4.0 min.", "r²SCAN single point, 22 runs (spin-polarised, light settings): from 10 s (4 atoms, 864 k-points) to 49 s (8 atoms, 540 k-points) on 4 vCPUs (AMD EPYC), summing to 6.6 min.", "r²SCAN single point, 5 runs (8 atoms, spin-polarised): from 12 s (432 k-points, light settings) to 19 s (1,944 k-points) on 16 vCPUs (AMD EPYC), summing to 70 s.", "r²SCAN single point with band energies (8 atoms, 1,944 k-points, bands at 366 k-points, spin-polarised): 44 s on 16 vCPUs (AMD EPYC).", "Together these used 2.4 vCPU-hours."]}}